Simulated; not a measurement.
{"formula": "Mg6Zn5Ga", "space_group": "Cmmm", "property": "Bader charges", "method": {"name": "r²SCAN, with Bader's analysis of the density", "program": "our DFT code", "known_error": "In our tests on over 100 crystals, our DFT code's and VASP's mean charges of an element differed by 0.01 e in the median, and by about 0.3 e at most, in perchlorates, where our DFT code's match a calculation with all the electrons."}, "notes": ["Sites are numbered by element in the order of the structure's list, and are given only where an element's atoms differ by 0.05 e or more.", "A Bader charge is not an oxidation state: in a salt it's usually smaller, and in an alloy it also counts how the atoms share the space.", "Our own script averages the atoms' charges, and gives any maximum of the density on a bond between two like atoms of a non-metal or metalloid to those atoms.", "Electrons between the atoms, as in an electride, count as an atom's unless the density has a maximum there."], "values": {"mean_charges_e": {"Mg": 1.54, "Zn": -1.51, "Ga": -1.73}, "charges_of_unlike_sites_e": {"Zn1": -1.46, "Zn2": -1.59, "Zn3": -1.45}, "mean_basin_volumes_Å3": {"Mg": 6.4, "Zn": 28.2, "Ga": 31.3}}, "structure": {"cell": {"a": 4.598, "b": 13.807, "c": 6.645}, "sites": [["Mg", "4k", 0, 0, 0.2484], ["Mg", "8n", 0, 0.3323, 0.2471], ["Zn", "2b", 0.5, 0, 0], ["Zn", "4i", 0, 0.1657, 0], ["Zn", "4j", 0, 0.1688, 0.5], ["Ga", "2c", 0.5, 0, 0.5]], "relaxed_in": "r²SCAN", "starting_structure": "a calculated one from the Alexandria database"}, "ground_state": {"method": "r²SCAN", "program": "our DFT code", "energy_above_hull_meV_per_atom": 69, "magnetic_order": "none"}, "run_times": {"this_property": ["Our DFT code, r²SCAN single point with Bader charges (12 atoms, 432 k-points): 14 s on 16 vCPUs (AMD EPYC)."]}}